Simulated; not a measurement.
{"molecule": "Cu(acac)(N2)", "what": "How (acetylacetonato)(dinitrogen)copper ionises, takes up an electron and breaks into ions, in the gas", "formula": "C5H7CuN2O2", "ligands": {"acac": "acetylacetonato", "N2": "dinitrogen"}, "about": "Each species is calculated as one molecule in vacuum, in its lowest form found. Molecules are chosen to fill series, and some have never been made.", "series": ["The ions of Cu(N2)X, in the gas", "The ions of Cu(acac)L (L neutral), in the gas", "Ions by the loss of X from Cu(N2)X, in the gas", "Ions by the loss of acac from Cu(acac)L (L neutral), in the gas", "Ions by the loss of N2 from Cu(N2)X, in the gas", "Ions by the loss of L from Cu(acac)L (L neutral), in the gas"], "method": {"program": "PySCF 2.15.1, with density fitting. Our own code converges most of its orbitals, by direct minimisation, moves the atoms, and does some of its sums in a faster order.", "structures": "Relaxed in ωB97X-D3(BJ) and def2-TZVP (def2-SVP on C and H past 12 atoms), with core potentials beyond Kr, and with diffuse s and p functions for an anion. Differences of its forces gave the harmonic vibrations. Hirshfeld's charges and spins rest on spherical, spin-restricted Hartree–Fock atoms in their ground configurations, with fractional fillings.", "search": "A neutral's shapes, conformers and spins were searched with the learned potential OrbMol-v2, and then with DFT. Each ion was relaxed in its likely spins, first in def2-SVP, from the neutral's structure, from forms that the potential proposed and, with up to 8 atoms, from stretched and bent ones. It's the lowest form that any start reached, even if its bonds changed. Other isomers weren't searched for, and may lie lower.", "energies": "Differences of single points on those structures, with all electrons and scalar relativity (X2C), in x2c-TZVPPall with diffuse s, p and d functions (on H, x2c-TZVPall with a diffuse s). Each electronic state is the lowest found in ωB97X-D3(BJ), and the other methods start from it. Open shells are unrestricted, and so is a singlet where that was found to lower it. The main method is ωB97M-V, whose VV10 term is added after convergence, and B2GP-PLYP is a double hybrid. Each species has the spin that is lowest in ωB97M-V, unless all three other functionals put another lower. PBE0, and r²SCAN more so, tend to spread a hole or an extra electron too widely, which makes such ions too stable. An anion counts only if it holds its electron, in ωB97M-V and at its own structure, since the energy of one that doesn't depends on the basis.", "shared_terms": "Every method's value includes the same spin–orbit shift, from two-component X2C with Boettger's screening, in a split-valence basis, with 30% exact and 70% non-collinear Slater exchange, whose spin part is scaled where a transition metal's spin would otherwise change. In tests that scaling itself lowered a state by up to 0.14 eV (2% of an ionisation energy), and which states had it isn't recorded. The shift can also miss much of a degenerate level's lowering, which matters most in small radicals of heavy metals. Adiabatic values and thresholds are for 0 K, with the same unscaled zero-point energies. Vertical ones have none. An affinity is positive where the anion lies below the neutral.", "neutrals_whose_search_was_refined_in_PBE0-D3(BJ)_in_dft": ["Cu(acac)(N2)", "acac", "Cu(acac)", "N2"]}, "checks_against_measurements": ["On 24 measured vertical ionisation energies of transition metals' compounds (d⁰ and d¹⁰ halides and oxides, metallocenes and two carbonyls), ωB97M-V is off by a mean of 0.22 eV (2.3%), which passes the limit of 5% that was set beforehand, as do its trends. It had no case like this one, so this counts as unchecked.", "On 23 measured adiabatic ionisation energies of transition metals' compounds (small oxides, carbonyls, Cp compounds and three monofluorides), ωB97M-V is off by a mean of 0.22 eV (2.9%), which passes the limit of 5% that was set beforehand, as do its trends. It had no case like this one, so this counts as unchecked.", "On 36 measured adiabatic electron affinities of transition metals' compounds (mostly oxides and carbonyls, with only two halides), ωB97M-V is off by a mean of 0.20 eV (9.8%), which passes the limit of 12% that was set beforehand, as do its trends. It had no case like this one, so this counts as unchecked.", "On 14 measured vertical detachment energies (two thirds of them of metal halides' closed-shell anions), ωB97M-V is off by a mean of 0.13 eV (2.7%), but that is too few to judge. It gave no value for 1 more. Its mean signed error is -2.0%, and its largest is 0.22 eV. Its differences between related molecules are 17% off, and 5 of the 5 that are clearly not zero have the right sign. The other methods' mean errors are PBE0-D3(BJ) 11.1% on 14, r²SCAN-D4 15.0% on 14, B2GP-PLYP-D3(BJ) 5.4% on 14, CCSD(T) 1.2% on 14.", "On 16 measured thresholds of dissociative ionisation (of halomethanes, three hydrides and three carbonyls), ωB97M-V is off by a mean of 0.25 eV (2.1%), which passes the limit of 3% that was set beforehand, as do its trends. It had no case like this one, so this counts as unchecked.", "Vertical affinities and the other thresholds have no check of their own."], "check_of_the_search": "120 of these molecules, of up to 25 atoms, were drawn at random and calculated again from other starts, with twice the search. Of 63 main-group ones, 59 kept their ionisation energies and adiabatic affinity within 0.05 eV (about 0.5% of an ionisation energy), and in 1 a value changed by over 0.2 eV or only one search found the ion. Of 57 with a transition metal, 54 kept their ionisation energies and adiabatic affinity within 0.05 eV (about 0.5% of an ionisation energy), and in none a value changed by over 0.2 eV or only one search found the ion.", "check_in_a_second_code": "Psi4 1.11 repeated ωB97M-V's single points for 56 small molecules drawn at random, from its own first guess and with no search for the electronic state. Of 99 adiabatic ionisation energies and affinities, 88 agree within 0.02 eV (about 0.2% of an ionisation energy, or 1% of an affinity), and 9 differ by over 0.1 eV. In 8 of those Psi4's total energies are the higher, as they would be if it stopped in a higher state. The median difference is 0.3 meV. ", "doubts": ["Some of these results are doubtful; see the notes after them."], "ionisation": {"vertical_ionisation_energy": {"eV": {"ωB97M-V": 8.15, "PBE0-D3(BJ)": 7.84, "r²SCAN-D4": 7.7, "B2GP-PLYP-D3(BJ)": 8.3}, "agreement": "They agree on its sign, and span 0.60 eV (7% of ωB97M-V's).", "of_which_eV": {"spin–orbit": 0.0}}, "adiabatic_ionisation_energy": {"eV": {"ωB97M-V": 7.75, "PBE0-D3(BJ)": 7.81, "r²SCAN-D4": 7.95, "B2GP-PLYP-D3(BJ)": 7.93}, "agreement": "They agree on its sign, and span 0.20 eV (3% of ωB97M-V's).", "of_which_eV": {"zero-point": -0.06, "spin–orbit": 0.0}}, "the_ion's_relaxation_from_the_neutral's_structure_in_ωB97M-V_eV": -0.34, "the_orbital_that_is_emptied_in_ωB97M-V": {"percent_on": {"C 2p": 57, "O 2p": 35}, "rms_radius_Å": 1.8, "without_that_electron_it_is_a": "doublet"}}, "attachment": {"adiabatic_electron_affinity": {"eV": {"ωB97M-V": -0.21, "PBE0-D3(BJ)": -0.09, "r²SCAN-D4": -0.04, "B2GP-PLYP-D3(BJ)": -0.39}, "agreement": "They leave its sign open, as one is within 0.05 eV of zero, and span 0.35 eV (167% of ωB97M-V's).", "of_which_eV": {"zero-point": 0.08, "spin–orbit": 0.0}}, "anion's_vertical_detachment_energy": {"eV": {"ωB97M-V": 0.4, "PBE0-D3(BJ)": 0.53, "r²SCAN-D4": 0.55, "B2GP-PLYP-D3(BJ)": 0.17}, "agreement": "They agree on its sign, and span 0.38 eV (95% of ωB97M-V's).", "of_which_eV": {"spin–orbit": 0.0}}, "the_extra_electron's_orbital_in_the_relaxed_anion_in_ωB97M-V": {"percent_on": {"N 2p": 83, "Cu 4s": 5, "beyond the free atoms' filled and partly filled shells": 10}, "rms_radius_Å": 1.7, "without_that_electron_it_is_a": "singlet"}, "notes": ["At the neutral's structure, Cu(acac)(N2)⁻ isn't bound in these calculations, so no vertical affinity is given.", "In ωB97M-V the anion lies above the neutral and a free electron, so it's at best metastable."]}, "breaking": {"a_threshold_is": "The least energy that an electron has to bring, for two parts at rest in their lowest forms. An ion can appear later than that, since no barrier or rate of breaking is calculated, and attachment happens only at the molecule's resonances, which aren't calculated either. A negative threshold means that the step gives out energy. To break a bond into neutrals or an ion pair, an electron usually has to excite the molecule first, which can take several eV more than the energy given. Only the breaks that are listed were calculated, and another, such as one within a ligand or the loss of H2 or HX, may need less.", "breaks": [{"parts": [{"species": "Cu(N2)", "name": "(dinitrogen)copper", "spins": {"Cu(N2)": "doublet", "Cu(N2)⁺": "singlet", "Cu(N2)⁻": "singlet"}, "in_ωB97M-V_eV": {"adiabatic ionisation energy, to Cu(N2)⁺ (rearranged)": 6.69, "adiabatic electron affinity": 1.13}, "notes": ["Cu(N2) has its N2 only loosely held, 3.3 Å from Cu at the nearest, with no true bond.", "Cu(N2)⁺ has 1 new Cu–N contact at a bonding distance (1.96 Å)."]}, {"species": "acac", "name": "the neutral radical of the acetylacetonato ligand", "spins": {"acac": "doublet", "acac⁺": "singlet", "acac⁻": "singlet"}, "in_ωB97M-V_eV": {"adiabatic ionisation energy, to acac⁺ (rearranged)": 8.28, "adiabatic electron affinity": 2.71}, "notes": ["acac⁺ has 1 new O–C contact at a bonding distance (1.54 Å).", "In the search's def2-SVP, the lowest form with the neutral's bonds is a triplet 1.3 eV higher, which may not be a minimum."]}], "thresholds": [{"bond dissociation energy at 0 K": "Cu(acac)(N2) → Cu(N2) + acac", "eV": {"ωB97M-V": 4.06, "PBE0-D3(BJ)": 4.05, "r²SCAN-D4": 4.61, "B2GP-PLYP-D3(BJ)": 4.36}, "agreement": "They agree on its sign, and span 0.56 eV (14% of ωB97M-V's).", "of_which_eV": {"zero-point": -0.15, "spin–orbit": 0.0}}, {"dissociative ionisation": "e⁻ + Cu(acac)(N2) → Cu(N2)⁺ (rearranged) + acac + 2 e⁻", "eV": {"ωB97M-V": 10.74, "PBE0-D3(BJ)": 10.94, "r²SCAN-D4": 11.54, "B2GP-PLYP-D3(BJ)": 11.12}, "agreement": "They agree on its sign, and span 0.80 eV (7% of ωB97M-V's).", "of_which_eV": {"zero-point": -0.11, "spin–orbit": 0.0}, "dissociation_energy_of_Cu(acac)(N2)⁺_into_these_in_ωB97M-V_eV": 3.0}, {"dissociative ionisation": "e⁻ + Cu(acac)(N2) → Cu(N2) + acac⁺ (rearranged) + 2 e⁻", "eV": {"ωB97M-V": 12.34, "PBE0-D3(BJ)": 12.42, "r²SCAN-D4": 13.03, "B2GP-PLYP-D3(BJ)": 12.67}, "agreement": "They agree on its sign, and span 0.69 eV (6% of ωB97M-V's).", "of_which_eV": {"zero-point": -0.12, "spin–orbit": 0.0}, "dissociation_energy_of_Cu(acac)(N2)⁺_into_these_in_ωB97M-V_eV": 4.59}, {"dissociative attachment": "e⁻ + Cu(acac)(N2) → Cu(N2)⁻ + acac", "eV": {"ωB97M-V": 2.93, "PBE0-D3(BJ)": 2.94, "r²SCAN-D4": 3.36, "B2GP-PLYP-D3(BJ)": 3.28}, "agreement": "They agree on its sign, and span 0.43 eV (15% of ωB97M-V's).", "of_which_eV": {"zero-point": -0.15, "spin–orbit": 0.0}, "dissociation_energy_of_Cu(acac)(N2)⁻_into_these_in_ωB97M-V_eV": 2.72}, {"dissociative attachment": "e⁻ + Cu(acac)(N2) → Cu(N2) + acac⁻", "eV": {"ωB97M-V": 1.34, "PBE0-D3(BJ)": 1.36, "r²SCAN-D4": 1.9, "B2GP-PLYP-D3(BJ)": 1.55}, "agreement": "They agree on its sign, and span 0.56 eV (42% of ωB97M-V's).", "of_which_eV": {"zero-point": -0.14, "spin–orbit": 0.0}, "dissociation_energy_of_Cu(acac)(N2)⁻_into_these_in_ωB97M-V_eV": 1.13}, {"ion pair": "e⁻ + Cu(acac)(N2) → Cu(N2)⁺ (rearranged) + acac⁻ + e⁻", "eV": {"ωB97M-V": 8.03, "PBE0-D3(BJ)": 8.25, "r²SCAN-D4": 8.84, "B2GP-PLYP-D3(BJ)": 8.31}, "agreement": "They agree on its sign, and span 0.81 eV (10% of ωB97M-V's).", "of_which_eV": {"zero-point": -0.1, "spin–orbit": 0.0}}]}, {"parts": [{"species": "Cu(acac)", "name": "(acetylacetonato)copper", "spins": {"Cu(acac)": "singlet", "Cu(acac)⁺": "doublet", "Cu(acac)⁻": "doublet"}, "in_ωB97M-V_eV": {"adiabatic ionisation energy": 7.74, "adiabatic electron affinity": 0.3}}, {"species": "N2", "name": "nitrogen", "spins": {"N2": "singlet", "N2⁺": "doublet"}, "in_ωB97M-V_eV": {"adiabatic ionisation energy": 15.95}, "notes": ["No form of N2⁻ was found that holds its electron and lies less than 1 eV above N2, in ωB97X-D3(BJ) and without zero-point energy."]}], "thresholds": [{"bond dissociation energy at 0 K": "Cu(acac)(N2) → Cu(acac) + N2", "eV": {"ωB97M-V": 0.64, "PBE0-D3(BJ)": 0.83, "r²SCAN-D4": 1.16, "B2GP-PLYP-D3(BJ)": 0.84}, "agreement": "They agree on its sign, and span 0.52 eV (81% of ωB97M-V's).", "of_which_eV": {"zero-point": -0.05, "spin–orbit": 0.0}}, {"dissociative ionisation": "e⁻ + Cu(acac)(N2) → Cu(acac)⁺ + N2 + 2 e⁻", "eV": {"ωB97M-V": 8.38, "PBE0-D3(BJ)": 8.31, "r²SCAN-D4": 8.42, "B2GP-PLYP-D3(BJ)": 9.25}, "agreement": "They agree on its sign, and span 0.94 eV (11% of ωB97M-V's).", "of_which_eV": {"zero-point": -0.05, "spin–orbit": 0.0}, "dissociation_energy_of_Cu(acac)(N2)⁺_into_these_in_ωB97M-V_eV": 0.63}, {"dissociative ionisation": "e⁻ + Cu(acac)(N2) → Cu(acac) + N2⁺ + 2 e⁻", "eV": {"ωB97M-V": 16.59, "PBE0-D3(BJ)": 16.56, "r²SCAN-D4": 16.72, "B2GP-PLYP-D3(BJ)": 16.41}, "agreement": "They agree on its sign, and span 0.31 eV (2% of ωB97M-V's).", "of_which_eV": {"zero-point": -0.06, "spin–orbit": 0.0}, "dissociation_energy_of_Cu(acac)(N2)⁺_into_these_in_ωB97M-V_eV": 8.85}, {"dissociative attachment": "e⁻ + Cu(acac)(N2) → Cu(acac)⁻ + N2", "eV": {"ωB97M-V": 0.35, "PBE0-D3(BJ)": 0.42, "r²SCAN-D4": 0.64, "B2GP-PLYP-D3(BJ)": 0.57}, "agreement": "They agree on its sign, and span 0.29 eV (83% of ωB97M-V's).", "of_which_eV": {"zero-point": -0.11, "spin–orbit": 0.0}, "dissociation_energy_of_Cu(acac)(N2)⁻_into_these_in_ωB97M-V_eV": 0.14}, {"ion pair": "e⁻ + Cu(acac)(N2) → Cu(acac)⁻ + N2⁺ + e⁻", "eV": {"ωB97M-V": 16.3, "PBE0-D3(BJ)": 16.15, "r²SCAN-D4": 16.2, "B2GP-PLYP-D3(BJ)": 16.14}, "agreement": "They agree on its sign, and span 0.16 eV (1% of ωB97M-V's).", "of_which_eV": {"zero-point": -0.11, "spin–orbit": 0.0}}]}], "notes": ["In ωB97M-V the lowest dissociative ionisation here is e⁻ + Cu(acac)(N2) → Cu(acac)⁺ + N2 + 2 e⁻, at 8.38 eV. It's the lowest in the other methods too.", "In ωB97M-V the lowest dissociative attachment here is e⁻ + Cu(acac)(N2) → Cu(acac)⁻ + N2, at 0.35 eV. It's the lowest in the other methods too."]}, "structures": [{"species": "Cu(acac)(N2)", "spin": "singlet", "in_ωB97X-D3(BJ)": {"parts": [{"part": "Cu", "count": 1, "Hirshfeld_charge_e": 0.42}, {"part": "acac", "count": 1, "distances_Å": {"Cu–O": [1.952, 1.952]}, "Hirshfeld_charge_e": -0.43}, {"part": "N2", "count": 1, "distances_Å": {"Cu–N": 1.867}, "Hirshfeld_charge_e": 0.02}], "angles_degrees": {"N–Cu–O": [131], "O–Cu–O": [98]}, "zero_point_energy_eV": 3.288, "atoms_Å": "Cu 0.000 0.000 0.000; C 2.090 2.494 2.683; C 1.352 1.300 2.114; O 0.968 1.430 0.910; C 1.152 0.173 2.940; C 0.491 -1.022 2.589; C 0.378 -2.120 3.625; O -0.039 -1.289 1.465; H 2.409 2.344 3.722; H 2.971 2.700 2.055; H 1.436 3.378 2.624; H 1.551 0.233 3.953; H -0.686 -2.346 3.791; H 0.849 -1.855 4.581; H 0.846 -3.034 3.228; N -0.679 -0.104 -1.736; N -1.077 -0.165 -2.753"}}, {"species": "Cu(acac)(N2)⁺", "spin": "doublet", "⟨S²⟩_in_ωB97M-V": 0.76, "spins_relaxed": ["doublet", "quartet"], "starts_relaxed": {"by the learned potential": 22, "by DFT": 4}, "in_ωB97X-D3(BJ)": {"parts": [{"part": "Cu", "count": 1, "Hirshfeld_charge_e": 0.48, "Hirshfeld_spin": 0.02}, {"part": "acac", "count": 1, "distances_Å": {"Cu–O": [2.028, 2.039]}, "Hirshfeld_charge_e": 0.41, "Hirshfeld_spin": 0.98}, {"part": "N2", "count": 1, "distances_Å": {"Cu–N": 1.91}, "Hirshfeld_charge_e": 0.11, "Hirshfeld_spin": 0.0}], "angles_degrees": {"N–Cu–O": [134, 137], "O–Cu–O": [89]}, "zero_point_energy_eV": 3.228, "atoms_Å": "Cu 0.000 0.000 0.000; C 1.928 2.603 2.916; C 1.253 1.416 2.300; O 0.927 1.423 1.108; C 0.998 0.259 3.175; C 0.342 -1.004 2.791; C 0.189 -2.047 3.855; O -0.070 -1.206 1.643; H 2.902 2.304 3.337; H 2.070 3.390 2.165; H 1.318 2.987 3.750; H 1.328 0.345 4.215; H -0.397 -1.640 4.696; H 1.180 -2.322 4.254; H -0.309 -2.935 3.447; N -0.584 -0.189 -1.809; N -0.919 -0.300 -2.841"}}, {"species": "Cu(acac)(N2)⁻", "spin": "doublet", "⟨S²⟩_in_ωB97M-V": 0.75, "starts_relaxed": {"by the learned potential": 18, "by DFT": 3}, "in_ωB97X-D3(BJ)": {"parts": [{"part": "Cu", "count": 1, "Hirshfeld_charge_e": 0.29, "Hirshfeld_spin": 0.13}, {"part": "acac", "count": 1, "distances_Å": {"Cu–O": [2.071, 2.08]}, "Hirshfeld_charge_e": -0.64, "Hirshfeld_spin": 0.02}, {"part": "N2", "count": 1, "distances_Å": {"Cu–N": 1.881}, "Hirshfeld_charge_e": -0.65, "Hirshfeld_spin": 0.85}], "angles_degrees": {"N–Cu–O": [134, 135], "O–Cu–O": [89]}, "zero_point_energy_eV": 3.206, "atoms_Å": "Cu 0.000 0.000 0.000; C 2.175 2.516 2.857; C 1.422 1.315 2.293; O 1.018 1.434 1.111; C 1.248 0.189 3.135; C 0.573 -1.000 2.766; C 0.474 -2.115 3.802; O 0.035 -1.241 1.657; H 2.514 2.364 3.893; H 3.046 2.723 2.215; H 1.519 3.400 2.814; H 1.664 0.242 4.143; H -0.589 -2.340 3.982; H 0.958 -1.859 4.757; H 0.937 -3.025 3.390; N -0.925 0.022 -1.638; N -0.948 -0.204 -2.783"}}], "notes_on_the_results": {"doubts": ["The double hybrid lies 0.83 eV outside the other functionals' range for e⁻ + Cu(acac)(N2) → Cu(acac)⁺ + N2 + 2 e⁻. Either side may be wrong, as where one determinant describes a species badly.", "In PBE0-D3(BJ) and r²SCAN-D4, Cu(acac)(N2)⁺ at the neutral's structure slid away from the electronic state that it started in.", "In r²SCAN-D4 the adiabatic ionisation energy is above the vertical one, by up to 0.31 eV in electronic energy, which a method's own lowest structures and states couldn't give. These are single points on ωB97X-D3(BJ)'s, so at least one of the two values is poor there."]}, "run_times": ["ωB97X-D3(BJ) relaxations of a neutral species, with its vibrations, and its single points in four functionals and with spin–orbit coupling, and its ions at that structure, its Hartree–Fock orbitals and its dipole in small fields, in PySCF, 3 runs (14 to 17 atoms): 653 to 1,630 s each on 8 vCPUs (AMD EPYC, Intel Xeon).", "search over the ions' shapes, conformers and spins, with the learned potential OrbMol-v2, 4 runs (3 to 17 atoms): 23 to 151 s each on 4 vCPUs (AMD EPYC, Intel Xeon).", "ωB97X-D3(BJ) relaxations of a cation, with its vibrations, and its single points in four functionals and with spin–orbit coupling, in PySCF, 3 runs (14 to 17 atoms): 431 to 2,218 s each on 8 vCPUs (AMD EPYC).", "ωB97X-D3(BJ) relaxations of an anion, with its vibrations, and its single points in four functionals and with spin–orbit coupling, in PySCF, 3 runs (14 to 17 atoms): 517 to 2,515 s each on 8 vCPUs (AMD EPYC, Intel Xeon).", "search over shapes, conformers and spins, with the learned potential OrbMol-v2 (3 atoms): 13 s on 4 vCPUs (AMD EPYC).", "ωB97X-D3(BJ) relaxations of a neutral species, with its vibrations, and its single points in four functionals and with spin–orbit coupling, and its ions at that structure, its Hartree–Fock orbitals and its dipole in small fields, in PySCF, 2 runs (2 to 3 atoms): 27 to 299 s each on 4 vCPUs (AMD EPYC).", "ωB97X-D3(BJ) relaxations of a cation, with its vibrations, and its single points in four functionals and with spin–orbit coupling, in PySCF, 2 runs (2 to 3 atoms): 27 to 117 s each on 4 vCPUs (AMD EPYC).", "ωB97X-D3(BJ) relaxations of an anion, with its vibrations, and its single points in four functionals and with spin–orbit coupling, in PySCF (3 atoms): 241 s on 4 vCPUs (AMD EPYC).", "ωB97X-D3(BJ) relaxations of an anion, in PySCF (2 atoms): 14 s on 4 vCPUs (AMD EPYC)."]}